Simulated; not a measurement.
{"formula": "Y5Rh2Bi", "space_group": "I4/mcm", "property": "magnetic moments under pressure", "method": {"name": "r²SCAN, from cells of slightly less and more volume with the shape and atoms relaxed, at 0 K", "program": "dft", "known_error": "In our tests of r²SCAN on three strongly magnetic metals, the net moment's fall with pressure was within 12% of the measured one in two of them, but three times too small in YFe₂, and in 29 crystals whose d ln m/d ln V was 1 or more, another meta-GGA found no magnetic order in half, and typically differed by a factor of two in the rest."}, "notes": ["The values leave out spin–orbit coupling."], "caution": "The crystal's structure or ground state is in some doubt; see the notes after the results.", "values": {"log_moment_slope_with_log_volume": null, "hydrostatic_bulk_modulus_GPa": null}, "structure": {"cell": {"a": 7.767, "c": 13.739}, "sites": [["Y", "4c", 0, 0, 0], ["Y", "16l", 0.156, 0.656, 0.1335], ["Rh", "8h", 0.3593, 0.8593, 0], ["Bi", "4a", 0, 0, 0.25]], "relaxed_in": "r²SCAN", "starting_structure": "a calculated one from the Alexandria database"}, "ground_state": {"method": "r²SCAN", "program": "dft", "energy_above_hull_meV_per_atom": 25, "magnetic_order": "ferromagnetic", "kind_of_order_is_decided_in_this_method": false}, "notes_on_the_results": {"notes": ["Under pressure the cell's shape doesn't follow smoothly, so the numbers that follow may be far off, and don't count as results. With 2% less and more volume (steps of 0.02 in ln V), and the shape and atoms relaxed, in the same magnetic order, the pressure changes by +1.15 and −1.02 GPa, which is a bulk modulus of 54.2 GPa. Each 1% of volume changes a by 0.07% and c by 0.87%. The moments are lost when squeezed, so no slope is given. From the squeezed cell to the stretched one, the integral of the spin density's size is 0.000, 0.076 and 0.095 μB per atom.", "The remaining notes are on the crystal's structure and ground state.", "The magnetic order is undecided, since the lowest states are too close to rank with confidence. DFT often gives a metal weak moments that the real one lacks, so this one's may not be real."]}, "run_times": {"this_property": ["r²SCAN relaxation in a fixed cell, 9 runs (16 atoms, 245 k-points, spin-polarised): from 38 s to 2.2 min (both of those: 3 steps) on 16 vCPUs, summing to 12 min."]}}